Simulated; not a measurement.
{"formula": "TiF4", "space_group": "P2_1/c", "property": "spin–orbit splittings at the band edges", "method": {"name": "r²SCAN with spin–orbit coupling", "program": "dft", "known_error": "In our tests on 11 semiconductors with no atom heavier than tellurium, r²SCAN's split-off energies were typically 5% under the measured ones (in Carrier and Wei, arXiv:cond-mat/0403409), while its gaps are usually too narrow, and its spin splittings have had only one test against measurement (Sakano et al., arXiv:1205.3005)."}, "notes": ["The bands, and so the gap, were made self-consistent with spin–orbit coupling, with no atom moved.", "The crystal has an inversion, which with time reversal keeps every level twofold, so no band's spins are split.", "Coordinates of k are in the reciprocal axes of the conventional cell.", "The remaining notes are on the crystal's structure and ground state.", "The gap of a halide in r²SCAN+rVV10 is typically 25 to 35% too narrow, by our tests."], "caution": "The crystal's structure or ground state is in some doubt; see the notes after the results.", "structure": {"cell": {"a": 4.987, "b": 5.425, "c": 9.151, "beta": 97.23}, "sites": [["Ti", "4e", 0.1614, 0.1527, 0.1311], ["F", "4e", 0.0045, 0.6297, 0.7485], ["F", "4e", 0.206, 0.6076, 0.4935], ["F", "4e", 0.2504, 0.1228, 0.5106], ["F", "4e", 0.4709, 0.1029, 0.2383]], "relaxed_in": "r²SCAN+rVV10", "starting_structure": "a guess, made by putting other elements into another crystal's structure, and relaxing or resizing it with learned potentials"}, "values": {"r²SCAN_gap_without_the_coupling_eV": 5.23, "r²SCAN_gap_with_the_coupling_eV": 5.22, "valence_top_at": "near k = (0.13, 0, 0.25)", "conduction_bottom_at": "Γ", "valence_spin_splitting_meV": 0, "valence_spin_splitting_coefficient_α_eV_Å": 0, "conduction_spin_splitting_meV": 0, "conduction_spin_splitting_coefficient_α_eV_Å": 0}, "ground_state": {"method": "r²SCAN+rVV10", "program": "dft", "energy_above_hull_meV_per_atom": 10, "magnetic_order": "none"}, "notes_on_the_results": {"notes": ["Without the coupling, neither edge is a threefold level that lies clear of the other bands, so no split-off energy is given.", "The remaining notes are on the crystal's structure and ground state.", "The crystal lies 10 meV per atom above another structure of this formula, one from our own calculations in space group P-42_1m."]}, "run_times": {"this_property": ["r²SCAN single point (20 atoms, 36 k-points): 8 s on 4 vCPUs (AMD EPYC).", "r²SCAN single point (20 atoms, 168 k-points): 8 s on 16 vCPUs (AMD EPYC).", "r²SCAN single point with band energies (20 atoms, 36 k-points, bands at 95 k-points): 10 s on 16 vCPUs (AMD EPYC).", "r²SCAN single point with band energies (20 atoms, 36 k-points, bands at 32 k-points): 14 s on 4 vCPUs (AMD EPYC).", "r²SCAN+SOC single point with band energies (20 atoms, 36 k-points, with a search for the band edges over many further k-points): 18 s on 16 vCPUs (AMD EPYC).", "Together these used 11 vCPU-minutes."]}}